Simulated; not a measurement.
{"formula": "Ba4Ru3OsO12", "space_group": "R-3m", "property": "band gap", "method": {"name": "HSE06, without phonons or spin–orbit coupling", "program": "dft", "known_error": "In our one test on a magnet of a 4d or 5d metal HSE06's gap was about 2 eV wider than the measured one, and in 44 magnetic insulators of 3d metals it missed by 0.7 eV on average."}, "notes": ["Whether the gap is direct is judged in the zone of the magnetic cell, which is twice as large as the crystal's primitive cell and folds its bands.", "HSE06 with spin–orbit coupling isn't set up here for magnets.", "Spin–orbit coupling, which is left out, may change this gap.", "The remaining notes are on the crystal's structure and ground state.", "Without a U, r²SCAN can turn an insulating oxide or halide with moments into a metal.", "The magnetic orders were compared without spin–orbit coupling, which is strong on Ru and Os, and can change which is lowest.", "r²SCAN can give a metal moments that are too large, or that the real one lacks, and can choose the wrong order."], "caution": "Some of these results are doubtful; see the notes after them.", "structure": {"cell": {"a": 5.743, "c": 28.496}, "sites": [["Ba", "6c", 0, 0, 0.2132], ["Ba", "6c", 0, 0, 0.3719], ["Ru", "3a", 0, 0, 0], ["Ru", "6c", 0, 0, 0.0885], ["Os", "3b", 0, 0, 0.5], ["O", "18h", 0.1565, 0.8435, 0.9548], ["O", "18h", 0.1611, 0.8389, 0.539]], "relaxed_in": "r²SCAN", "starting_structure": "a guess, made by putting other elements into another crystal's structure, and relaxing or resizing it with learned potentials"}, "values": {"band_gap_eV": 1.3, "gap_type": "indirect", "least_direct_gap_eV": 1.35, "band_gap_with_spin_orbit_eV": null}, "ground_state": {"method": "r²SCAN", "program": "dft", "energy_above_hull_meV_per_atom": 0, "band_gap_eV": 0.0, "band_gap_with_spin_orbit_eV": 0.0, "magnetic_order": "antiferromagnetic"}, "notes_on_the_results": {"notes": ["HSE06's state is the lower of two that were found with the d or f orbitals filled differently, by 25 meV per atom.", "HSE06 can hold up moments and open a false gap in a compound of a 4d or 5d metal that is really a metal, as many ruthenates and molybdates are.", "The structure was relaxed as a metal's, since r²SCAN leaves it no gap."]}, "run_times": {"this_property": ["HSE06 single point with band energies (40 atoms, 25 k-points, bands at 6 k-points, spin-polarised): 24 min on 32 vCPUs (Intel Xeon).", "PBEsol+U single point, 4 runs (40 atoms, 16 k-points, spin-polarised): 29 s to 3.2 min each on 4 vCPUs, summing to 6.3 min.", "PBEsol+U single point, 3 runs (40 atoms, 16 k-points, spin-polarised): 68 s to 11 min each on 16 vCPUs (Intel Xeon), summing to 15 min.", "PBEsol+U search for the lowest filling of the orbitals (40 atoms, 16 k-points, spin-polarised, light settings): 8.2 min on 16 vCPUs (Intel Xeon).", "PBEsol+U single point, 2 runs (40 atoms, 16 k-points, spin-polarised): 88 s to 3.9 min each on 4 vCPUs (Intel Xeon).", "PBEsol+U single point, with its SCF unconverged (40 atoms, 16 k-points, spin-polarised): 7.3 min on 4 vCPUs (AMD EPYC).", "HSE06 single point with band energies (40 atoms, 25 k-points, bands at 6 k-points, spin-polarised): 6.1 min on 32 vCPUs (Intel Xeon).", "Together these used 24 vCPU-hours."]}}